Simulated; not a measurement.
{"step": "RuO4* → RuO3* + O*", "covered_by": "C2H5*, 5 in the cell, or 4.7 a nm²", "face": "RuAl(100)", "about": "Part of a network of reactions for the thermal atomic layer deposition of RuAl on itself. The slab was cut from the crystal at rev-vdW-DF2's lattice (a = 2.993 Å), and is 8.8 Å thick, with its lowest 57% of atoms held and Al outermost. In rev-vdW-DF2 it had the lowest surface energy of 8 endings of 5 low-index faces that aren't polar, each in its smallest cell, at chemical potentials midway between those of the film's equilibria with its two neighbouring solids. In rev-vdW-DF2's tests of this slab with Cl, CO and an adatom, a finer k-mesh than the energies' moved an energy of adsorption by up to 0.02 eV (0.9%), a wider cell (where the site was the same) by 0.02 eV (0.9%), and more held layers by 0.02 eV (1.2%), where the percentages are of those energies' mean size.", "method": "Plane-wave PAW DFT in our DFT code. rev-vdW-DF2 made the structures and vibrations, from starts that learned potentials proposed, and r²SCAN+rVV10, optB88-vdW and RPBE are single points on those structures. optB88-vdW is close kin to rev-vdW-DF2, so their agreement shows little. RPBE has no dispersion, so it binds large fragments too weakly, to the slab and to each other. A star marks what is adsorbed. Energies are electronic, with no zero-point energy unless they say so. PET-MAD ran with D3 dispersion. The slab is Al48Ru36, with its lowest 48 atoms held, in a cell of 1.07 nm² by 25 Å, with a dipole correction. Its k-mesh is 2×2 shifted for structures and 3×3 for energies, which are extrapolated from a Gaussian smearing of 0.2 eV. Each energy had a search for lower electronic states. rev-vdW-DF2's also tested for a magnet, and the other methods have spin only where it found one. In a bond or a structure the slab's atoms are marked (s) and the layer's (l), and z is from the slab's highest atom under the layer alone. Atoms count as bonded within 1.22 times the sum of their covalent radii plus 0.1 Å, and hollows of different stacking aren't told apart. Wavenumbers are with the slab held still, so by the reduced mass the stretch of a bond to one of its atoms is too low, by up to about half where that atom is much the lighter. The layer is held still too, so the stretch of a heavy atom's bond to one of its light atoms can be several times too low. The layer's copies are spectators, and whatever the equation names is added to them. Every structure has that same count, which stay whole on the slab but are arranged anew, and its energy is taken against the layer alone, as its own search arranged it, which needn't be the lowest way. What is added can squeeze the spectators into the rest of a small cell, which can cost more than on a wide face at this coverage. Only a metal atom that is added, bare or in a complex, may bond to spectators, and not if one of its ligands is their like. Any other bond to one counts as another species, and so as another step. Whether such a layer would form, or last at a process's temperature, isn't tested here. Each reactant and product is at its lowest found, in a cell of its own with the whole layer. But RuO4* was sought by landing the free molecule, so a lower form may lie behind a barrier. A path may pass through such a form, and the values still count from the given one.", "the_layer_alone_in_rev-vdW-DF2": {"copies_by_their_bonds": {"C to 1 Al": 5}}, "search": "The learned potential PET-MAD began 18 scans and 40 guesses with the bonds half made, tried tops in 96 further arrangements of the spectators, and refined the lowest. DFT tried 2 of its lowest paths, and a lower one may exist. Moves between sites, of the spectators too, are taken to be faster than the step.", "known_errors": ["Against 15 barriers of small molecules on Ru, Rh, Ir and NiAl, derived from measurements (three are those of functionals that match molecular beams, one of them RPBE), the mean absolute error was 0.41 eV (46% of the mean size) in rev-vdW-DF2, 0.50 (55%) in r²SCAN+rVV10, 0.35 (39%) in optB88-vdW and 0.16 (18%) in RPBE. On average rev-vdW-DF2 put the 7 from the gas 0.56 eV (77%) too low, the 5 splittings on the surface 0.29 eV (31%) too low and the 3 recombinations 0.28 eV (22%) too high. In rev-vdW-DF2, 29 differences between them of over 0.2 eV (0.87 on average) were 58% off, and 86% had the right sign. So rev-vdW-DF2 missed our pass mark (0.2 eV and 25%, with differences under 50% off and 85% right in sign). RPBE met it. Trends between faces are barely tested. No measured case had a halogen, a precursor or a large ligand, or was on Mo or a silicide.", "In all 26 whole reactions that were checked against tabulated enthalpies (of metal halides, carbonyls and RuO₄), all four methods put the way from the gaseous precursor to the film too far uphill, by a mean 1.6 to 1.9 eV a molecule (47% to 57% of the mean size). Their spread doesn't show this error, and how it's shared among the steps is unknown.", "That check is of clean faces. Among spectators only two values were checked, water's binding among O on Ru and CO's barrier to burning among O on Rh (with 0.44 of a layer, against the measured 0.5), and the mean absolute error was 0.18 eV (20% of the mean size) in rev-vdW-DF2, 0.33 (37%) in r²SCAN+rVV10, 0.18 (21%) in optB88-vdW and 0.27 (30%) in RPBE. These are too few for a pass.", "A lower arrangement may exist. A fragment that is no step's reactant has seldom had such a start.", "It found one for 1 of the 2 that had none.", "In 14 random cases with no spin in the narrower cells, VASP's r²SCAN+rVV10 gave the saddles' heights over their two ends within 0.008 eV of this program's on average (1.0% of their mean size), and 0.04 eV at worst."], "outcome": "On the lowest proposed path DFT couldn't converge this step's saddle, so the barrier is only an estimate, which may be too high or too low. The top is no stationary point: DFT relaxed it with its reacting coordinates held where PET-MAD's path was highest, and with springs on any other bond within the adsorbate that was about to part. ", "top_above_the_reactants_eV": {"clean": {"rev-vdW-DF2": 0.74, "r²SCAN+rVV10": 0.77, "optB88-vdW": 0.76, "RPBE": 0.73}}, "top_above_the_free_molecule_eV": {"clean": {"rev-vdW-DF2": -7.13, "r²SCAN+rVV10": -7.52, "optB88-vdW": -7.58, "RPBE": -5.51}}, "entrance": "PET-MAD pressed the molecule through the layer onto the slab and lifted it off in several ways, and DFT relaxed only the highest point of the lowest one or two, with the height of its centre held and springs that keep its bonds from stretching far, which can raise it. A point whose layer then moved by over 0.8 Å is passed over, so the easiest way in may be lower. It lay 5.5 Å from the slab, and at -0.46 eV against the free molecule in rev-vdW-DF2. So no clear barrier over the gas was seen, but the potential may hide one further in. The layer moved by up to 0.4 Å in that relaxation, so a point further in may lie higher.", "in_rev-vdW-DF2": {"apart": {"RuO4*": "Ru to 4 Al and 1 Ru; O to 2 Al (×4)"}, "at_the_top": {"bonds_to_the_slab_Å": {"Ru1–Al(s)": [2.41, 2.47, 2.51, 2.55], "Ru1–Ru(s)": [2.62], "O2–Al(s)": [1.87, 1.92], "O3–Al(s)": [1.88, 1.91], "O4–Al(s)": [1.82, 2.4], "O4–Ru(s)": [2.33], "O5–Al(s)": [1.87, 1.93]}, "own_bonds_Å": {"Ru1–O2": 2.02, "Ru1–O3": 2.08, "Ru1–O4": 2.25, "Ru1–O5": 2.0}, "bader_charge_e": -5.15, "bader_charges_e": {"Ru1": 0.34, "O2": -1.38, "O3": -1.4, "O4": -1.36, "O5": -1.36}, "work_function_eV": {"the_layer_alone": 4.18, "with_it": 4.66}, "wavenumbers_cm-1": "43 148 191 225 270 286 295 325 372 445 464 494 515 543 556", "to_the_nearest_spectators_Å": ["O5–H(l) 2.41", "O2–H(l) 2.67", "Ru1–H(l) 2.97"], "structure_Å": "Ru1 0.00 0.00 0.99; O2 -1.57 1.27 1.01; O3 1.83 -1.00 0.94; O4 -1.55 -1.58 0.61; O5 1.16 1.63 1.10; Ru(s) 0.13 0.21 -1.62; Al(s) 0.70 -1.98 -0.20; Al(s) -0.29 2.30 0.01; Al(s) 2.27 0.60 0.01; Al(s) -2.20 -0.05 -0.14; Ru(s) -1.48 -2.22 -1.63; Al(s) -3.53 -2.60 -0.28; H(l) 2.26 2.95 2.79; H(l) -1.89 3.55 2.38; H(l) -0.60 -2.34 2.71"}}, "doubts": ["Some of these results are doubtful; see the notes after them."], "notes_on_the_results": {"doubts": ["RuO4* on the clean face moves an atom of the slab by 0.77 Å, so it doesn't simply lie on the face as that was cut."]}, "run_times": ["a search for a fragment's layers with the learned potential PET-MAD (168 atoms): 5,379 s on 16 vCPUs (AMD EPYC).", "anneals by molecular dynamics, and relaxations with a learned potential, and not DFT (119 atoms): 112 s on one shared H100.", "relaxations with a learned potential, and not DFT (119 atoms): 1 s on one shared H100.", "rev-vdW-DF2 relaxation of a slab in our DFT code, 5 runs (119 atoms): 69 to 164 s each on 16 vCPUs (AMD EPYC, Intel Xeon).", "rev-vdW-DF2 single point on a slab in our DFT code, with a search for lower electronic states, 4 runs (119 to 124 atoms): 26 to 767 s each on 16 vCPUs (AMD EPYC, Intel Xeon).", "a search for a fragment's poses with the learned potential PET-MAD (89 atoms): 715 s on 16 vCPUs (AMD EPYC).", "a search for a step's saddles with the learned potential PET-MAD, 2 runs (89 to 124 atoms): 744 to 4,201 s each on 16 vCPUs (AMD EPYC, Intel Xeon).", "a search for a fragment's poses among spectators with the learned potential PET-MAD (124 atoms): 1,458 s on 16 vCPUs (AMD EPYC).", "rev-vdW-DF2 search for a saddle and its ends in our DFT code, with the learned potential PET-MAD choosing the steps (124 atoms): 8,694 s on 16 vCPUs (Intel Xeon).", "r²SCAN+rVV10 single point on a slab in our DFT code, with a search for lower electronic states, 2 runs (119 to 124 atoms): 172 to 280 s each on 16 vCPUs (Intel Xeon).", "optB88-vdW single point on a slab in our DFT code, with a search for lower electronic states, 2 runs (119 to 124 atoms): 133 to 186 s each on 16 vCPUs (Intel Xeon).", "RPBE single point on a slab in our DFT code, with a search for lower electronic states, 2 runs (119 to 124 atoms): 22 to 34 s each on 16 vCPUs (AMD EPYC).", "rev-vdW-DF2 force constants of an adsorbate by finite differences in our DFT code (124 atoms): 513 s on 16 vCPUs (AMD EPYC)."]}